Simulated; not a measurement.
{"formula": "MgC2", "space_group": "P4_2/mnm", "property": "elastic stiffness", "method": {"name": "r²SCAN, from the stresses under strains of about 1% with the atoms relaxed, at 0 K", "program": "dft", "known_error": "In our tests of r²SCAN on semiconductors and insulators without moments, the bulk modulus was typically 6% from the measured one (167 crystals), and the shear modulus 4%, mostly too high (57)."}, "notes": ["The constants are the independent ones, in Voigt's notation, with x along a and y in the plane of a and b.", "The first three moduli are a polycrystal's, as Hill's means of Reuss's and Voigt's bounds, and they give the sound speeds and the Debye temperature. The hydrostatic bulk modulus is a single crystal's, in the limit of zero pressure. The minimum conductivity is Cahill's estimate of what vibrations alone would carry in the same solid fully disordered, at high temperature, and isn't the crystal's.", "An elastically stable crystal can still have unstable vibrations.", "The remaining notes are on the crystal's structure and ground state.", "The gap in r²SCAN is typically 20 to 30% too narrow, by our tests."], "caution": "Some of these results are doubtful; see the notes after them.", "structure": {"cell": {"a": 3.936, "c": 4.935}, "sites": [["Mg", "2a", 0, 0, 0], ["C", "4f", 0.3882, 0.3882, 0]], "relaxed_in": "r²SCAN", "starting_structure": "a calculated one from the Materials Project"}, "values": {"bulk_modulus_GPa": 82.9, "shear_modulus_GPa": 29.2, "young_modulus_GPa": 78.4, "poisson_ratio": 0.34, "elastically_stable": true, "elastic_constants_GPa": {"C11": 136, "C12": 118, "C13": 38.7, "C33": 115, "C44": 16.5, "C66": 101}, "density_g_per_cm3": 2.1, "hydrostatic_bulk_modulus_GPa": 79.5, "bulk_modulus_bounds_GPa": [79.5, 86.4], "shear_modulus_bounds_GPa": [18.9, 39.6], "universal_anisotropy_index": 5.6, "bulk_over_shear_modulus": 2.84, "young_moduli_along_x_y_z_GPa": [32.5, 32.5, 103], "linear_compressibilities_along_x_y_z_per_TPa": [2.91, 2.91, 6.76], "longitudinal_sound_speed_km_per_s": 7.62, "transverse_sound_speed_km_per_s": 3.73, "mean_sound_speed_km_per_s": 4.19, "debye_temperature_K": 534, "minimum_lattice_thermal_conductivity_W_per_m_K": 1.5}, "measured": ["Measured: density 2.1 g/cm³ (tetragonal).", "Measured: density 2.07 g/cm³ (tetragonal)."], "ground_state": {"method": "r²SCAN", "program": "dft", "energy_above_hull_meV_per_atom": 310, "magnetic_order": "none"}, "notes_on_the_results": {"notes": ["The crystal is so anisotropic that its polycrystal's shear modulus, and what follows from that, is only a rough guide."]}, "run_times": {"this_property": ["r²SCAN relaxation in a fixed cell for the elastic constants, 4 runs (6 atoms, 256 k-points): from 7 s (3 steps) to 12 s (4 steps) on 4 vCPUs (AMD EPYC), summing to 37 s."]}}